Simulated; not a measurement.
{"formula": "Ba6SbPo2I3", "space_group": "C2/m", "property": "electric field gradients and quadrupole couplings", "method": {"name": "r²SCAN+rVV10", "program": "dft", "known_error": "In our tests on 74 crystals, 83 quadrupole couplings of various elements lay typically 10% from the measured ones, and within 25% four times in five, though small ones can be far off."}, "notes": ["The gradients are for atoms at rest. Vzz is the tensor's principal value of largest size. A coupling is the size of eQVzz/h, for the isotope's tabulated quadrupole moment Q (Stone, IAEA, INDC(NDS)-0833, 2021). A site's number counts its element's sites in the structure's order.", "Spin–orbit coupling is left out, which can move the gradients at and beside Sb, Po and I. In our tests it moved some heavy elements' by next to nothing, and Bi's in Bi₂Se₃ by over half.", "We haven't compared a gradient at Po with measurement, so the known error doesn't cover it.", "The remaining notes are on the crystal's structure and ground state.", "Nearly all the compounds of Po from which the hull is built are copies of like elements' compounds, so a missing competing phase is likelier than usual."], "caution": "Some of these results are doubtful; see the notes after them.", "values": {"sites": {"Ba1": {"Vzz_1e21_V_per_m2": -3.26, "asymmetry": 0.54, "isotope": "137Ba", "quadrupole_coupling_size_MHz": 18.6, "highest_NQR_line_MHz": 9.73}, "Ba2": {"Vzz_1e21_V_per_m2": -3.29, "asymmetry": 0.52, "isotope": "137Ba", "quadrupole_coupling_size_MHz": 18.8, "highest_NQR_line_MHz": 9.81}, "Sb": {"Vzz_1e21_V_per_m2": 3.09, "asymmetry": 0.07, "isotope": "121Sb", "quadrupole_coupling_size_MHz": 40.5, "highest_NQR_line_MHz": 12.1}, "Po": {"Vzz_1e21_V_per_m2": 7.86, "asymmetry": 0.02}, "I1": {"Vzz_1e21_V_per_m2": -3.98, "asymmetry": 0.14, "Vzz_axis": "at 50° to its shortest bond (to Ba)", "isotope": "127I", "quadrupole_coupling_size_MHz": 66.2, "highest_NQR_line_MHz": 19.8}, "I2": {"Vzz_1e21_V_per_m2": -3.85, "asymmetry": 0.06, "Vzz_axis": "at 48° to its shortest bond (to Ba)", "isotope": "127I", "quadrupole_coupling_size_MHz": 64.1, "highest_NQR_line_MHz": 19.2}}}, "structure": {"cell": {"a": 8.713, "b": 15.079, "c": 8.527, "beta": 109.89}, "sites": [["Ba", "4i", 0.2446, 0, 0.7634], ["Ba", "8j", 0.2398, 0.162, 0.2342], ["Sb", "2a", 0, 0, 0], ["Po", "4g", 0, 0.3339, 0], ["I", "2d", 0, 0.5, 0.5], ["I", "4h", 0, 0.1701, 0.5]], "relaxed_in": "r²SCAN+rVV10", "starting_structure": "a guess, made by putting other elements into another crystal's structure, with its cell estimated from like compounds, by learned potentials and a fit to DFT's volumes"}, "ground_state": {"method": "r²SCAN+rVV10", "program": "dft", "energy_above_hull_meV_per_atom": 0, "magnetic_order": "none"}, "notes_on_the_results": {"notes": ["By Löwdin's projections, I1's p orbital along the axis of Vzz holds 1.76 electrons, and the two across it 1.76 each on average; I2's p orbital along the axis of Vzz holds 1.76 electrons, and the two across it 1.76 each on average. These counts move charge from anions to cations, so they compare only between sites with like neighbours, and to about 0.03 electron. In our tests an imbalance of under 0.2 electron followed the gradient poorly.", "At Ba1, Ba2, Sb and Po, a coarser mesh of k-points may change the gradient by up to a quarter, or by 0.04 × 10²¹ V/m² where it is small."]}, "run_times": {"this_property": ["r²SCAN+rVV10 single point with electric field gradients, 2 runs (12 atoms): 32 s (192 k-points) and 63 s (448 k-points) on 16 vCPUs (Intel Xeon).", "r²SCAN+rVV10 single point (12 atoms, 192 k-points): 58 s on 16 vCPUs (Intel Xeon).", "Together these used 41 vCPU-minutes."]}}